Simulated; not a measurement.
{"formula": "Hf3Zr3FeSn2", "space_group": "P-62m", "property": "Mössbauer parameters", "of": {"nucleus": "119Sn"}, "method": {"name": "r²SCAN", "program": "dft", "known_error": "In our tests its isomer shifts missed 27 measured ones by 0.12 mm/s on average, and its splittings were typically a quarter off, and too large for tin(II)."}, "notes": ["The parameters are for atoms at rest. Velocities are for the γ ray of 23.87 keV. The splitting has the sign of eQVzz, for the excited level's tabulated quadrupole moment Q of −132 mb (Stone, IAEA, INDC(NDS)-0833, 2021).", "The hyperfine field rests on the calculated magnetic order, leaves out its orbital and dipolar parts, and isn't given as a value. At Sb in Pd₂MnSb it was 15% too large (Phys. Rev. C 13, OSTI 7362589).", "The isomer shift is against CaSnO₃ or SnO₂, from the density at the nucleus by a straight line that is fitted to the measured shifts of 27 sites. How well it ranks similar crystals hasn't been tested.", "Spin–orbit coupling is left out, which can move the gradients at and beside Hf and Sn. In our tests it moved some heavy elements' by next to nothing, and Bi's in Bi₂Se₃ by over half.", "The gradients are those of the magnetic state, whose order, uneven filling of the orbitals or slight distortion can give a site a gradient or an asymmetry that the structure's symmetry forbids.", "The remaining notes are on the crystal's structure and ground state.", "r²SCAN puts the magnetic metals Cr, Fe and Co too low in energy beside many of their compounds, so one that has been made can seem unstable, most of all where that element is among its competing phases.", "r²SCAN can give a metal moments that are too large, or that the real one lacks, and can choose the wrong order."], "caution": "The crystal's structure or ground state is in some doubt; see the notes after the results.", "values": {"sites": {"Sn": {"isomer_shift_mm_per_s": 1.69, "quadrupole_splitting_mm_per_s": -1.41, "Vzz_1e21_V_per_m2": 17.0, "asymmetry": 0, "Vzz_axis": "along c", "contact_hyperfine_field_T": null}}}, "structure": {"cell": {"a": 7.998, "c": 3.428}, "sites": [["Hf", "3f", 0.3878, 0, 0], ["Zr", "3g", 0.7542, 0, 0.5], ["Fe", "1a", 0, 0, 0], ["Sn", "2d", "1/3", "2/3", 0.5]], "relaxed_in": "r²SCAN", "starting_structure": "a calculated one from the Open Quantum Materials Database"}, "ground_state": {"method": "r²SCAN", "program": "dft", "energy_above_hull_meV_per_atom": 92, "magnetic_order": "ferromagnetic", "kind_of_order_is_decided_in_this_method": false}, "notes_on_the_results": {"notes": ["At Sn the calculation gives a contact hyperfine field of +1.1 T, counted as positive along the crystal's net spin moment.", "By Löwdin's projections, Sn's valence shell holds 1.31 s and 3.13 p electrons, of which the p orbital along the axis of Vzz holds 0.91 electrons, and the two across it 1.11 each on average. These counts move charge from anions to cations, so they compare only between sites with like neighbours, and to about 0.03 electron. In our tests such counts followed large changes of a gradient, but not always those of about 10%. In a few test crystals an s electron was worth about +3.6 mm/s of shift, and a p electron −0.4.", "The remaining notes are on the crystal's structure and ground state.", "The magnetic order is undecided, since the lowest states are too close to rank with confidence."]}, "run_times": {"this_property": ["r²SCAN single point with electric field gradients, 2 runs (9 atoms, spin-polarised): 1.7 min (1,216 k-points) and 5.6 min (2,904 k-points) on 16 vCPUs (Intel Xeon).", "r²SCAN single point (9 atoms, 540 k-points, spin-polarised): 8.1 min on 4 vCPUs (Intel Xeon).", "Together these used 2.5 vCPU-hours."]}}